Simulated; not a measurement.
{"formula": "SrPH", "space_group": "R3m", "property": "relaxed structure and formation energy", "method": {"name": "r²SCAN", "program": "dft", "known_error": "On compounds other than oxides and halides in our tests, it missed measured formation enthalpies by 0.06 eV per atom and volumes by 1.6% on average. Its competing phases and elements may have used any of our builds. Put on one zero, their energies agreed within 0.13 meV per atom in nine of ten, but about one magnetic run in fifty ended in another state."}, "notes": ["A learned potential took the relaxation's first steps, and DFT finished it. No distortion of lower symmetry was looked for, except any that an order of spins or orbitals brings, so the crystal may be unstable against one.", "The hull is built from a list of measured and predicted phases of these elements, in the same method. Most of those were relaxed by a learned potential and then loosely by DFT, which in a few left the potential's cell as it was.", "The formation energy leaves out zero-point energy, which matters with so much hydrogen.", "The formation energy is relative to fcc Sr (ferromagnetic in r²SCAN, unlike the real metal; the moments lower that metal by about 8 meV per Sr atom), black P (measured enthalpies usually start from red P or else from white P, which lies higher) and H₂ molecules.", "Our list of phases has no other structure of this formula, so none was compared.", "The gap in r²SCAN is typically 20 to 30% too narrow, by our tests."], "structure": {"cell": {"a": 4.658, "c": 10.025}, "sites": [["Sr", "3a", 0, 0, 0], ["P", "3a", 0, 0, 0.4995], ["H", "3a", 0, 0, 0.356]], "relaxed_in": "r²SCAN", "before_relaxation": {"source": "a calculated one from the Open Quantum Materials Database", "space_group": "R3m", "cell": {"a": 4.64, "c": 9.981}, "sites": [["Sr", "3a", 0, 0, 0], ["P", "3a", 0, 0, 0.5002], ["H", "3a", 0, 0, 0.3541]]}}, "values": {"formation_energy_eV_per_atom": -0.903, "energy_above_hull_meV_per_atom": 0, "cohesive_energy_eV_per_atom": 3.41, "band_gap_eV": 1.14, "gap_is_direct": false, "least_direct_gap_eV": 2.04, "density_g_per_cm3": 3.16, "volume_Å3_per_atom": 20.93, "magnetic_order": "none", "dimensions_of_bonding": 3, "is_polar": true, "nearest_neighbours_Å": {"P–H": 1.44, "Sr–H": 2.7}, "neighbours": {"Sr": "3 H at 2.70 Å and 6 P (3 at 3.16 and 3 at 3.17 Å)", "P": "1 H at 1.44 Å and 6 Sr (3 at 3.16 and 3 at 3.17 Å)", "H": "1 P at 1.44 Å and 3 Sr at 2.70 Å"}, "lowest_mixture_of_other_formulas": [{"formula": "Sr3P4", "space_group": "Fdd2", "share_of_atoms": 0.583, "formation_energy_eV_per_atom": -1.147, "structure_is_from": "the Materials Project"}, {"formula": "SrH2", "space_group": "Pnma", "share_of_atoms": 0.25, "formation_energy_eV_per_atom": -0.661, "structure_is_from": "the Materials Project"}, {"formula": "H2", "share_of_atoms": 0.167}], "energy_above_that_mixture_meV_per_atom": -68}, "notes_on_the_results": {"notes": ["Through its 3 H, Sr shares corners with 6 Sr (Sr–H–Sr 119°). That count leaves out P.", "The relaxed crystal is itself among the listed phases, one from OQMD.", "No moments survive from a start with parallel spins.", "The band gap is indirect, from Γ to the zone-boundary point k = (0, 0.5, 1). The least direct gap lies at the zone-boundary point k = (0, 0.5, 1). Here k is in the reciprocal axes of the conventional cell."]}, "run_times": {"relaxation_and_ground_state": ["The learned potential PET-MAD, first guess at the structure, which DFT may not use (3 atoms): 10 s on 4 vCPUs (Intel Xeon).", "r²SCAN single point, 2 runs (3 atoms): 5 s (175 k-points, spin-polarised) and 5 s (676 k-points) on 4 vCPUs (AMD EPYC).", "r²SCAN relaxation (3 atoms, 175 k-points, 5 steps): 5 s on 4 vCPUs (AMD EPYC).", "r²SCAN single point with band energies, 3 runs (3 atoms, 175 k-points): from 3 s (bands at 33 k-points) to 4 s (bands at 115 k-points) on 4 vCPUs (AMD EPYC), summing to 10 s.", "Together these used 2.3 vCPU-minutes."]}}